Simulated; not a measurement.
{"material": "amorphous Si₀.₈Zr₀.₂O₂ on monolayer WS₂", "family": "amorphous insulators on monolayer channels", "design": {"channel": "WS2", "host": "Si", "guest": "Zr", "share": 0.2, "nitrogen": 0}, "what": "one periodic stack of amorphous Si₀.₈Zr₀.₂O₂ and monolayer WS₂, with two interfaces", "formula": "W12Zr8H8O84S24Si32", "method": "A stack is periodic, with one perfect trigonal prismatic sheet of 12 formula units between the two faces of a film of the insulator. The film was melted and quenched alone by the learned potential PET-MAD, with every mass set to 25 u, and four hydrogens on each face, which extra anions balance (two H₂O in an oxide). Restraints kept it within 21 Å, the anions apart, and each hydrogen on an anion near its face. That potential, with D3's dispersion, laid the sheet on the film and set the stack's height. Then r²SCAN+rVV10 relaxed its atoms for up to about eight steps at Γ, and r²SCAN at one other k-point lined up the sheet and the film's middle by the potentials at their atoms. The insulator's edges are medians over 6 cells of the glass alone, which PET-MAD quenched and r²SCAN relaxed. They are from PBE0 with 1/ε∞ of exact exchange, in one snapshot of PET-MAD's zero-point and 300 K vibrations. The sheet is cut from the 2H crystal, as r²SCAN+rVV10 relaxes that. Its edges are the free sheet's in HSE06, each moved as spin–orbit coupling moves r²SCAN's. The code is our DFT code, but for the crystal, the spin–orbit shifts and the glass's ε∞, which are VASP's.", "check_against_measurements": {"summary": "This method failed its check, against 20 barriers for holes by photoemission on MoS₂ and WS₂ of one or more layers. A change of insulator was 1.31 eV off (root mean square), where 0.5 was allowed and predicting no change gives 1.28. The values were 1.0 eV off, and the worst, one each of TiO₂ and ZnO, 2.5 eV. Three changes of channel on silica were 0.95 eV off, against 0.57. Six conduction edges by internal photoemission were from 0.4 eV too low to 1.4 eV too high. These figures are from before hydrogen was tethered to the anions in the melt. The channel's gap, which the barrier for electrons subtracts, is unchecked, as are the density, the permittivity and the bonds.", "properties": {}}, "caveats": ["The barriers rest on the dipoles of the film's faces, which the potential and the assumed amount of hydrogen set, and the standard errors leave that out. The potential feels no long-range field, and nothing keeps a film unpolarised. So a stack's barriers are for the film's middle, between faces whose own can differ by 2 eV. An insulator that is grown on a sheet may meet it quite differently, and its screening of the sheet's gap isn't included.", "A stack has a gap if r²SCAN gives it over 0.3 eV at its one k-point. The others are averaged in, and the mean is unsound if they are the majority.", "By our own rule, a cell is partly crystallised if its cations' strongest Bragg peak is over half a perfect crystal's. Glassy ones have 0.15 to 0.4 of it, and some lie between.", "The hybrid's gaps of these glasses can miss those of real films by about 2 eV either way. Silica's is 9.9 eV against a measured 8.9 (Afanas'ev and Stesmans, 2000).", "The quick quench leaves defects in some films, such as molecules of water, or silicon with under four anions."], "against_photoemission": "This very pair wasn't compared. In the check's SiO₂ on monolayer WS₂, the barrier for holes is 0.97 eV above one group's measured value. In the check's SiO₂ on multilayer WS₂, the insulator's conduction edge over the channel's valence edge is 0.59 eV above one group's measured value, and the barrier for holes is 0.85 eV above one group's measured value. This design may miss by another amount.", "this_stack": {"electron_barrier_ev": 2.624, "hole_barrier_ev": 4.268, "r2scan_gap_at_one_k_point_ev": 2.486}, "mean_of_all_stacks": {"electron_barrier_ev": 2.551, "hole_barrier_ev": 4.341, "percent_with_a_gap": 100.0}, "partly_crystallised": false, "strongest_bragg_peak_of_the_cations": 0.21, "closest_pair_across_without_hydrogen": {"atoms": "S–O", "angstrom": 3.06}, "hydrogens_on_no_anion": 0, "quench_ps": 13.8, "structure_from_learned_potential": {"lattice_angstrom": [[10.97, 0.0, 0.0], [-5.485, 9.5, 0.0], [0.0, 0.0, 28.07]], "sites_fractional": [["W", 0.1778, 0.6673, 0.0547], ["S", 0.8463, 0.3344, 0.9993], ["S", 0.845, 0.3353, 0.1103], ["W", 0.3453, 0.0024, 0.0544], ["S", 0.0122, 0.6674, 0.9985], ["S", 0.0114, 0.6684, 0.1099], ["W", 0.1789, 0.168, 0.0547], ["S", 0.8452, 0.8354, 0.9986], ["S", 0.8461, 0.8347, 0.1094], ["W", 0.346, 0.5021, 0.0547], ["S", 0.0132, 0.1704, 0.9999], ["S", 0.0124, 0.1677, 0.1104], ["W", 0.5132, 0.8351, 0.0549], ["S", 0.1788, 0.5011, 0.9993], ["S", 0.1795, 0.5021, 0.1106], ["W", 0.5122, 0.3353, 0.0544], ["S", 0.1792, 0.0026, 0.9984], ["S", 0.1787, 0.0006, 0.1095], ["W", 0.6784, 0.668, 0.0542], ["S", 0.345, 0.3352, 0.999], ["S", 0.3453, 0.3348, 0.1102], ["W", 0.8458, 0.0021, 0.0547], ["S", 0.5119, 0.669, 0.9991], ["S", 0.5128, 0.6689, 0.1104], ["W", 0.6784, 0.168, 0.0546], ["S", 0.3459, 0.8351, 1.0], ["S", 0.345, 0.8352, 0.11], ["W", 0.8454, 0.5018, 0.0543], ["S", 0.5123, 0.1683, 0.9987], ["S", 0.5119, 0.1687, 0.11], ["W", 0.0126, 0.8348, 0.0538], ["S", 0.679, 0.5015, 0.9986], ["S", 0.6791, 0.502, 0.11], ["W", 0.0128, 0.3354, 0.0553], ["S", 0.6791, 0.0018, 0.9991], ["S", 0.6793, 0.0024, 0.1103], ["Si", 0.9459, 0.0773, 0.8509], ["O", 0.3087, 0.1386, 0.7822], ["O", 0.7923, 0.9724, 0.8298], ["O", 0.7147, 0.5265, 0.7378], ["O", 0.9492, 0.0466, 0.9071], ["Si", 0.8723, 0.0859, 0.2427], ["O", 0.2374, 0.9771, 0.8592], ["O", 0.8214, 0.5422, 0.4533], ["O", 0.4622, 0.3323, 0.4972], ["O", 0.0606, 0.0526, 0.8218], ["Zr", 0.3456, 0.8613, 0.459], ["Si", 0.8913, 0.33, 0.3888], ["O", 0.9743, 0.4642, 0.8142], ["Si", 0.099, 0.1563, 0.5783], ["O", 0.3908, 0.5674, 0.8935], ["Si", 0.6928, 0.5858, 0.7881], ["O", 0.1604, 0.6699, 0.446], ["O", 0.5568, 0.1922, 0.2725], ["Si", 0.7484, 0.4106, 0.4183], ["Si", 0.5821, 0.7814, 0.3964], ["O", 0.5093, 0.2726, 0.7184], ["O", 0.8476, 0.4684, 0.8949], ["Zr", 0.4339, 0.4553, 0.4341], ["O", 0.6657, 0.6767, 0.5999], ["O", 0.0023, 0.237, 0.2243], ["Si", 0.5754, 0.0619, 0.2536], ["O", 0.4155, 0.1309, 0.3524], ["O", 0.8992, 0.0484, 0.4752], ["O", 0.842, 0.9636, 0.2048], ["O", 0.3149, 0.2129, 0.4263], ["O", 0.4501, 0.4225, 0.5859], ["Si", 0.136, 0.0211, 0.6668], ["O", 0.8152, 0.5923, 0.822], ["O", 0.2759, 0.0446, 0.6946], ["O", 0.2843, 0.0023, 0.2731], ["O", 0.0009, 0.0796, 0.3867], ["O", 0.4076, 0.6143, 0.6297], ["O", 0.1844, 0.1928, 0.5292], ["Si", 0.714, 0.7216, 0.5443], ["Zr", 0.3367, 0.7333, 0.6551], ["O", 0.3621, 0.2723, 0.2862], ["O", 0.6803, 0.4206, 0.5606], ["Si", 0.2242, 0.8238, 0.8527], ["O", 0.7077, 0.4031, 0.6546], ["O", 0.5976, 0.5838, 0.5146], ["Si", 0.4182, 0.8681, 0.7684], ["Si", 0.3377, 0.895, 0.2538], ["Si", 0.5136, 0.5559, 0.6228], ["O", 0.5834, 0.6471, 0.4195], ["O", 0.8855, 0.2216, 0.3495], ["Si", 0.3081, 0.3673, 0.315], ["Si", 0.5475, 0.4319, 0.541], ["Zr", 0.2903, 0.1205, 0.4957], ["O", 0.29, 0.2439, 0.8636], ["O", 0.3856, 0.7736, 0.7215], ["O", 0.5798, 0.3502, 0.4092], ["O", 0.5387, 0.7513, 0.3408], ["O", 0.5356, 0.5003, 0.6735], ["Si", 0.3897, 0.1209, 0.7368], ["O", 0.0565, 0.2749, 0.5925], ["Si", 0.4396, 0.1886, 0.4059], ["Zr", 0.3588, 0.4393, 0.8415], ["O", 0.4398, 0.0758, 0.443], ["Si", 0.8367, 0.015, 0.5291], ["O", 0.8048, 0.1338, 0.5502], ["Si", 0.6939, 0.8786, 0.7863], ["Si", 0.79, 0.452, 0.6041], ["O", 0.9808, 0.2393, 0.8462], ["O", 0.4721, 0.8181, 0.4231], ["O", 0.2368, 0.6118, 0.3643], ["O", 0.5373, 0.8529, 0.798], ["Si", 0.985, 0.153, 0.3395], ["O", 0.2053, 0.4381, 0.8043], ["O", 0.7366, 0.9182, 0.4014], ["O", 0.8437, 0.4423, 0.3688], ["Si", 0.33, 0.9123, 0.5675], ["O", 0.1224, 0.0612, 0.208], ["O", 0.3314, 0.4995, 0.2824], ["Zr", 0.9728, 0.7372, 0.4738], ["Si", 0.1861, 0.5516, 0.4183], ["O", 0.3804, 0.8452, 0.5253], ["O", 0.0507, 0.8572, 0.6511], ["O", 0.3873, 0.4205, 0.3648], ["O", 0.0393, 0.0598, 0.6994], ["O", 0.0625, 0.7042, 0.86], ["Si", 0.8901, 0.2333, 0.5959], ["Si", 0.4056, 0.1553, 0.2964], ["O", 0.4538, 0.9827, 0.211], ["O", 0.2776, 0.8088, 0.8006], ["O", 0.368, 0.0678, 0.5511], ["O", 0.1776, 0.909, 0.4758], ["O", 0.9068, 0.048, 0.2951], ["O", 0.1389, 0.2701, 0.3216], ["O", 0.9038, 0.6173, 0.606], ["O", 0.4621, 0.0285, 0.7524], ["Si", 0.0347, 0.3584, 0.8036], ["Zr", 0.3573, 0.6777, 0.3089], ["Si", 0.225, 0.1014, 0.8324], ["O", 0.9746, 0.2804, 0.7532], ["Si", 0.9252, 0.5547, 0.8467], ["Si", 0.8878, 0.9696, 0.4248], ["O", 0.7311, 0.0995, 0.2439], ["O", 0.7087, 0.7401, 0.782], ["O", 0.7008, 0.8578, 0.5304], ["O", 0.8674, 0.747, 0.5286], ["Si", 0.0599, 0.7367, 0.6207], ["O", 0.8747, 0.3708, 0.5935], ["O", 0.9495, 0.0134, 0.5668], ["O", 0.2445, 0.7308, 0.2582], ["O", 0.8355, 0.1567, 0.647], ["O", 0.4758, 0.9271, 0.2907], ["O", 0.4013, 0.9036, 0.6168], ["O", 0.7695, 0.2738, 0.4309], ["O", 0.0427, 0.4027, 0.4137], ["O", 0.2927, 0.5126, 0.4457], ["O", 0.5366, 0.4879, 0.8091], ["O", 0.7425, 0.9644, 0.7368], ["O", 0.9207, 0.8429, 0.432], ["Zr", 0.9029, 0.1236, 0.7076], ["O", 0.1565, 0.8099, 0.5732], ["O", 0.1347, 0.665, 0.6503], ["Si", 0.6166, 0.4242, 0.6958], ["O", 0.1789, 0.1232, 0.6203], ["O", 0.3257, 0.8032, 0.8903], ["H", 0.9278, 0.959, 0.2003], ["H", 0.1733, 0.0456, 0.2331], ["H", 0.0513, 0.3109, 0.2473], ["H", 0.1376, 0.1551, 0.2125], ["H", 0.3768, 0.648, 0.8947], ["H", 0.8813, 0.412, 0.9098], ["H", 0.323, 0.8255, 0.9235], ["H", 0.9037, 0.9511, 0.9184]]}, "structure_after_r2scan": {"lattice_angstrom": [[10.97, 0.0, 0.0], [-5.485, 9.5, 0.0], [0.0, 0.0, 28.07]], "sites_fractional": [["W", 0.2405, 0.6918, 0.0544], ["S", 0.9085, 0.3591, 0.9988], ["S", 0.9077, 0.3595, 0.1104], ["W", 0.4083, 0.0264, 0.0545], ["S", 0.0744, 0.6924, 0.9984], ["S", 0.0744, 0.6926, 0.1104], ["W", 0.2419, 0.1925, 0.0545], ["S", 0.9079, 0.8594, 0.9988], ["S", 0.908, 0.859, 0.11], ["W", 0.408, 0.5262, 0.0545], ["S", 0.0759, 0.1937, 0.9989], ["S", 0.0757, 0.1926, 0.1105], ["W", 0.5753, 0.8592, 0.0546], ["S", 0.2408, 0.5254, 0.9987], ["S", 0.2415, 0.5262, 0.1106], ["W", 0.5749, 0.3596, 0.0544], ["S", 0.2417, 0.0261, 0.9984], ["S", 0.2424, 0.0257, 0.1104], ["W", 0.7406, 0.6921, 0.0545], ["S", 0.4081, 0.3596, 0.9985], ["S", 0.4082, 0.3595, 0.1104], ["W", 0.9083, 0.0269, 0.0546], ["S", 0.5745, 0.6925, 0.9985], ["S", 0.5746, 0.6925, 0.1106], ["W", 0.741, 0.1925, 0.0544], ["S", 0.4082, 0.8593, 0.9991], ["S", 0.4076, 0.8584, 0.11], ["W", 0.9077, 0.5262, 0.0544], ["S", 0.5748, 0.1931, 0.9985], ["S", 0.5747, 0.1927, 0.1104], ["W", 0.0755, 0.8595, 0.0544], ["S", 0.741, 0.5261, 0.9985], ["S", 0.7413, 0.5259, 0.1105], ["W", 0.0752, 0.3593, 0.0548], ["S", 0.7412, 0.026, 0.9987], ["S", 0.7412, 0.0267, 0.1104], ["Si", 0.933, 0.0835, 0.8502], ["O", 0.2935, 0.1385, 0.7827], ["O", 0.7836, 0.9895, 0.8243], ["O", 0.7014, 0.5331, 0.7367], ["O", 0.9248, 0.0504, 0.9064], ["Si", 0.845, 0.0568, 0.2442], ["O", 0.224, 0.9775, 0.8597], ["O", 0.8037, 0.537, 0.4538], ["O", 0.4479, 0.3264, 0.4974], ["O", 0.0462, 0.0524, 0.8229], ["Zr", 0.3291, 0.8562, 0.4584], ["Si", 0.8744, 0.324, 0.3894], ["O", 0.9658, 0.4678, 0.8102], ["Si", 0.0853, 0.1523, 0.5793], ["O", 0.3793, 0.5743, 0.8893], ["Si", 0.6759, 0.5817, 0.7888], ["O", 0.1445, 0.6649, 0.4456], ["O", 0.5405, 0.1881, 0.2735], ["Si", 0.7319, 0.4054, 0.4186], ["Si", 0.566, 0.7757, 0.3964], ["O", 0.4989, 0.2722, 0.7204], ["O", 0.8491, 0.4608, 0.8939], ["Zr", 0.4169, 0.4501, 0.4336], ["O", 0.6503, 0.6697, 0.6007], ["O", 0.9757, 0.1907, 0.2175], ["Si", 0.5614, 0.0576, 0.2559], ["O", 0.3946, 0.1237, 0.3523], ["O", 0.8849, 0.041, 0.4762], ["O", 0.7875, 0.9146, 0.2137], ["O", 0.2984, 0.2078, 0.4267], ["O", 0.4344, 0.4174, 0.5855], ["Si", 0.1236, 0.018, 0.6676], ["O", 0.7874, 0.571, 0.8232], ["O", 0.2643, 0.0445, 0.6953], ["O", 0.2672, 0.9956, 0.2728], ["O", 0.9856, 0.0758, 0.3881], ["O", 0.3922, 0.6107, 0.6287], ["O", 0.1704, 0.1899, 0.53], ["Si", 0.6993, 0.7163, 0.5452], ["Zr", 0.3227, 0.7298, 0.6558], ["O", 0.3416, 0.2644, 0.2862], ["O", 0.6659, 0.4156, 0.561], ["Si", 0.2045, 0.8217, 0.8529], ["O", 0.6925, 0.4017, 0.6552], ["O", 0.5839, 0.5791, 0.5151], ["Si", 0.4036, 0.8668, 0.7695], ["Si", 0.3237, 0.89, 0.2545], ["Si", 0.4966, 0.5497, 0.6228], ["O", 0.5675, 0.6415, 0.4198], ["O", 0.866, 0.213, 0.3507], ["Si", 0.2896, 0.3609, 0.3148], ["Si", 0.5332, 0.4266, 0.5411], ["Zr", 0.274, 0.1158, 0.496], ["O", 0.2754, 0.245, 0.8642], ["O", 0.3703, 0.7734, 0.7221], ["O", 0.5632, 0.3439, 0.409], ["O", 0.5234, 0.7458, 0.3408], ["O", 0.5145, 0.4921, 0.6736], ["Si", 0.3765, 0.1205, 0.7382], ["O", 0.0415, 0.2702, 0.5934], ["Si", 0.4222, 0.1829, 0.4056], ["Zr", 0.3418, 0.4384, 0.8399], ["O", 0.423, 0.0706, 0.4428], ["Si", 0.8228, 0.0094, 0.53], ["O", 0.7917, 0.1294, 0.5505], ["Si", 0.6793, 0.8759, 0.7861], ["Si", 0.7751, 0.4478, 0.6049], ["O", 0.9751, 0.2479, 0.846], ["O", 0.4557, 0.8113, 0.4235], ["O", 0.222, 0.6065, 0.3642], ["O", 0.523, 0.8502, 0.7984], ["Si", 0.9683, 0.1473, 0.3403], ["O", 0.1932, 0.4371, 0.7994], ["O", 0.7202, 0.9132, 0.4023], ["O", 0.8279, 0.4372, 0.3695], ["Si", 0.3137, 0.9064, 0.5671], ["O", 0.0667, 0.996, 0.2104], ["O", 0.3168, 0.4939, 0.2821], ["Zr", 0.9568, 0.7319, 0.4741], ["Si", 0.1701, 0.5462, 0.4181], ["O", 0.3621, 0.838, 0.5248], ["O", 0.0391, 0.8541, 0.6515], ["O", 0.3709, 0.4147, 0.3647], ["O", 0.024, 0.0544, 0.6997], ["O", 0.0401, 0.7066, 0.8557], ["Si", 0.875, 0.228, 0.5966], ["Si", 0.387, 0.1489, 0.2959], ["O", 0.4426, 0.9778, 0.2128], ["O", 0.2636, 0.8068, 0.8018], ["O", 0.3525, 0.0625, 0.5508], ["O", 0.161, 0.9042, 0.4762], ["O", 0.8905, 0.0369, 0.2975], ["O", 0.1211, 0.2673, 0.3232], ["O", 0.8896, 0.6132, 0.6062], ["O", 0.4482, 0.0275, 0.754], ["Si", 0.0226, 0.3587, 0.8012], ["Zr", 0.3422, 0.6709, 0.3083], ["Si", 0.2109, 0.1019, 0.8333], ["O", 0.9547, 0.2705, 0.7525], ["Si", 0.9112, 0.5493, 0.8451], ["Si", 0.8717, 0.9637, 0.4253], ["O", 0.7175, 0.0932, 0.2482], ["O", 0.6994, 0.7402, 0.788], ["O", 0.686, 0.8528, 0.5319], ["O", 0.8535, 0.7438, 0.5293], ["Si", 0.0459, 0.7329, 0.6208], ["O", 0.8589, 0.3653, 0.5947], ["O", 0.936, 0.0089, 0.5679], ["O", 0.2313, 0.7254, 0.2584], ["O", 0.8184, 0.148, 0.647], ["O", 0.4589, 0.9242, 0.2932], ["O", 0.3846, 0.8987, 0.6168], ["O", 0.754, 0.2701, 0.432], ["O", 0.0266, 0.3971, 0.4137], ["O", 0.2771, 0.5086, 0.4461], ["O", 0.5153, 0.482, 0.8056], ["O", 0.7193, 0.9452, 0.7334], ["O", 0.9035, 0.8358, 0.4319], ["Zr", 0.8825, 0.1116, 0.7079], ["O", 0.1403, 0.8051, 0.5728], ["O", 0.1207, 0.6605, 0.6502], ["Si", 0.6017, 0.4231, 0.6966], ["O", 0.1663, 0.1202, 0.621], ["O", 0.2959, 0.7925, 0.8923], ["H", 0.8623, 0.8937, 0.2073], ["H", 0.1321, 0.9978, 0.2341], ["H", 0.0016, 0.285, 0.2273], ["H", 0.0889, 0.0926, 0.2063], ["H", 0.3599, 0.6509, 0.8935], ["H", 0.8846, 0.4014, 0.9049], ["H", 0.3167, 0.8377, 0.9231], ["H", 0.9036, 0.9586, 0.9172]]}, "definitions": "The barrier for holes is the channel's valence edge less the insulator's, and that for electrons is the insulator's conduction edge less the channel's. By our own rule, the glass's valence edge passes over one filled level for every 20 anions, which in oxides usually puts it 0.2 to 0.7 eV under the highest, and with nitrogen can put it further. Its conduction edge passes over up to as many empty levels that are spread over fewer than ten atoms.", "run_times": ["r²SCAN and HSE06 on the channel in our DFT code, 2 runs (3 to 12 atoms): 22 to 28 s each on 16 vCPUs (AMD EPYC, Intel Xeon).", "melt, quench and vibrations of the glass with PET-MAD, 6 runs (105 atoms): 2,096 to 2,919 s each on 4 vCPUs (AMD EPYC).", "r²SCAN relaxation of the glass in our DFT code, 6 runs (105 atoms): 147 to 298 s each on 16 vCPUs (AMD EPYC, Intel Xeon).", "levels of the glass in our DFT code, once with HSE06 and twice with dielectric-dependent PBE0, 6 runs (105 atoms): 172 to 448 s each on 16 vCPUs (AMD EPYC, Intel Xeon).", "melt and quench of the film with PET-MAD, 16 runs (132 atoms): 1,744 to 2,681 s each on 4 vCPUs (AMD EPYC).", "relaxation of the sheet on the film with PET-MAD and D3, 16 runs (168 atoms): 298 to 774 s each on 4 vCPUs (AMD EPYC, Intel Xeon).", "r²SCAN+rVV10 relaxation of the stack in our DFT code, 16 runs (168 atoms): 59 to 331 s each on 16 vCPUs (AMD EPYC, Intel Xeon)."]}